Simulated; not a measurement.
{"formula": "TiPdGe", "space_group": "Pnma", "property": "electron–phonon coupling and superconductivity", "method": {"name": "An attempt at harmonic phonons and their coupling to the electrons by linear response in r²SCAN, without spin–orbit coupling, and then at the isotropic Eliashberg equations, with an assumed μ* of 0.13, the conventional value (arXiv:cond-mat/9604124), which we take at the phonons' root mean square energy", "program": "dft"}, "notes": ["The DFT code relaxed the crystal again in r²SCAN, where its volume is the same. Linear response gave its harmonic phonons and their coupling to the electrons, on a mesh that stands for a supercell 12 Å wide. The electrons' smearing of 0.4 eV, with which the phonons were calculated, can hide a weak charge-density wave. For the sums over the Fermi surface, the phonons and their coupling were interpolated onto a much denser mesh."], "caution": "Some of these results are doubtful; see the notes after them.", "structure": {"cell": {"a": 6.395, "b": 3.844, "c": 7.551}, "sites": [["Ti", "4c", 0.0346, 0.25, 0.1832], ["Pd", "4c", 0.1431, 0.25, 0.5616], ["Ge", "4c", 0.2429, 0.25, 0.876]], "relaxed_in": "r²SCAN", "starting_structure": "a calculated one from the Materials Project"}, "values": {"electron_phonon_coupling_lambda": null, "superconducting_temperature_K": null}, "ground_state": {"method": "r²SCAN", "program": "dft", "energy_above_hull_meV_per_atom": 0, "magnetic_order": "none"}, "notes_on_the_results": {"notes": ["No value is given. It is a semimetal or a poor metal, with a plasma energy of 0.7 eV in r²SCAN, whose few carriers depend too much on the functional and the mesh.", "The run's numbers follow all the same. They may be far off.", "Coupling: λ = 0.04, with 0.07 states per eV per atom at r²SCAN's Fermi level. The density of states is averaged over much less than 0.1 eV, and a mean over that range differs from it. The phonons that couple have a logarithmic mean of 20.1 meV and a root mean square of 23.2 meV, so λ⟨ω²⟩ = 20 meV². That product goes inversely as the mass of the atoms that move, so it weighs light atoms most, and compares the strength of scattering only between crystals of like masses. The highest phonon is 34.8 meV.", "Phonons under 22.9 meV give half of λ. By wavevector, the 5% of the zone that couples most strongly gives half. The three lowest of the 36 branches give 9%. By the atoms that move, Ti gives 0.01, Pd gives 0.01 and Ge gives 0.01.", "Transition: the isotropic Eliashberg equations give none down to 0.1 K with an assumed repulsion of μ* = 0.13, or even 0.10.", "The coupling makes the electrons 1 + λ = 1.04 times as heavy, and with that their heat capacity over the temperature is γ = 0.50 mJ/(mol K²) per formula unit. The bands alone give a plasma energy of E = 0.7 eV and a Fermi speed of v = 0.21 × 10⁶ m/s, in the mean over directions. With no isotropic transition, no gap, penetration depth or coherence length is given.", "With an eighth of the points on the mesh for the Fermi surface, λ comes out 1% lower. The density of states on the mesh for the Fermi surface is 10% below the converged one, so λ is probably about as much too low. The figure that is given for the states at the Fermi level is the converged one, and not the mesh's. The phonons' own mesh wasn't refined. At q = (0, 0, 0.5), q = (0, 0.5, 0), q = (0, 0.5, 0.5), q = (0.5, 0, 0.5), q = (0.5, 0.5, 0) and q = (0.5, 0.5, 0.5) in the reciprocal axes of the cell that is given, where a distortion would double the primitive cell, the phonons are merely interpolated, so an instability there could be missed.", "The remaining notes are on the crystal's structure and ground state.", "The ground state's bands, in r²SCAN, touch or overlap only slightly, and that functional can close a real gap."], "on_the_method": {"known_error": "In our tests on 39 superconductors it gave 0.3 to 5.5 times the measured transition temperature, and typically 1.3 times, on 20 its λ was typically 1.5 times the value inferred from experiment, and a few metals that hardly superconduct, or don't, got transitions of up to 12 K. Those runs had passed the checks that this one failed."}}, "run_times": {"this_property": ["r²SCAN single point, 2 runs (12 atoms): 8 s (54 k-points) and 25 s (480 k-points) on 4 vCPUs (AMD EPYC).", "r²SCAN relaxation (12 atoms, 224 k-points, 2 steps): 10 s on 16 vCPUs (AMD EPYC).", "r²SCAN DFPT electron–phonon coupling with its ground state, Boltzmann resistivity and Eliashberg equations (12 atoms, 324 k-points, 12-point q-mesh, 6,144-point fine k- and q-mesh): 2.5 h on 60 vCPUs (Intel Xeon).", "Together these used 152 vCPU-hours."]}}